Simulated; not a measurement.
{"formula": "UIBrF", "space_group": "R3m", "property": "Bader charges", "method": {"name": "r²SCAN+rVV10, with Bader's analysis of the density", "program": "our DFT code", "known_error": "In our tests on over 100 crystals, our DFT code's and VASP's mean charges of an element differed by 0.01 e in the median, and by about 0.3 e at most, in perchlorates, where our DFT code's match a calculation with all the electrons."}, "notes": ["A Bader charge is not an oxidation state: in a salt it's usually smaller, and in an alloy it also counts how the atoms share the space.", "Our own script averages the atoms' charges, and gives any maximum of the density on a bond between two like atoms of a non-metal or metalloid to those atoms.", "The values leave out spin–orbit coupling.", "The remaining notes are on the crystal's structure and ground state.", "A partly filled 5f shell has several states in r²SCAN, and a calculation can end in one that is up to 0.1 eV per atom above the lowest, with another gap and another ranking of the magnetic orders.", "The ground state's moments on uranium are the spins alone, without the orbital moments that spin–orbit coupling brings. The real moments on uranium, and their order, may be quite different, or they may vanish.", "r²SCAN puts the filled 5f levels of uranium too high and the empty ones too low, so the real gap may be much wider than r²SCAN's, as it was by 1.5 to 2 eV in our tests of three dioxides.", "With spin–orbit coupling a gap in r²SCAN+rVV10 is usually too narrow, so it needn't be nearer the real one than the gap without.", "r²SCAN+rVV10 can choose the wrong magnetic order, or give one to a crystal that really has none."], "caution": "The crystal's structure or ground state is in some doubt; see the notes after the results.", "structure": {"cell": {"a": 4.215, "c": 22.156}, "sites": [["U", "3a", 0, 0, 0], ["I", "3a", 0, 0, 0.4334], ["Br", "3a", 0, 0, 0.2466], ["F", "3a", 0, 0, 0.6656]], "relaxed_in": "r²SCAN+rVV10", "starting_structure": "a calculated one from the Alexandria database"}, "values": {"mean_charges_e": {"U": 2.1, "I": -0.6, "Br": -0.67, "F": -0.83}, "mean_basin_volumes_Å3": {"U": 20.6, "I": 44.4, "Br": 36.6, "F": 11.7}}, "ground_state": {"method": "r²SCAN+rVV10", "program": "our DFT code", "energy_above_hull_meV_per_atom": 0, "magnetic_order": "ferromagnetic", "kind_of_order_is_decided_in_this_method": false}, "notes_on_the_results": {"notes": ["The remaining notes are on the crystal's structure and ground state.", "The magnetic order is undecided, since the lowest states are too close to rank with confidence.", "A distortion to a lower symmetry strains the crystal by up to 0.2% and shifts atoms by up to 0.02 Å, which is averaged out in the structure that is given."]}, "run_times": {"this_property": ["Our DFT code, r²SCAN+rVV10 single point with Bader charges (4 atoms, 375 k-points, spin-polarised): 6.7 min on 4 vCPUs (Intel Xeon)."]}}